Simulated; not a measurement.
{"formula": "Zn2SnO4", "space_group": "P4_122", "property": "barrier to an ion's migration", "of": {"ion": "Zn", "charge": 2, "mechanism": "interstitial", "path": "the easiest that leads in all three directions"}, "method": {"name": "r²SCAN in a supercell, on paths from nudged elastic bands in the learned potential PET-MAD", "program": "The DFT code, with UPET 0.3.1 and ASE 3.30 for the paths", "known_error": "For insulators' own interstitials we have compared only four barriers with measurements, and plain r²SCAN was 0.2 to 0.4 eV too low for F in three fluorites, and 0.06 for Ag in AgBr."}, "notes": ["The barrier is the least energy, above the lowest form of one isolated interstitial, at which the hops that were found join into one network in three directions. The energy to make the interstitial, its binding to other defects, and zero-point motion are left out.", "The supercell has 56 atoms and repeats every 8.7 Å, with the crystal's lattice held. The interstitial is made by adding Zn²⁺, against a uniform background charge, so no polaron goes with it.", "The potential's own values, the hops' lengths and the size corrections come from structures that the learned potential PET-MAD relaxed and DFT didn't. The potential was trained on r²SCAN, and has no notion of charge.", "Each energy has its own size correction, for the strain between the defect and its periodic copies, which the potential finds in a cell of 280 atoms.", "An element's sites are numbered in the order in which the structure lists them.", "Fixed settings of the search for hops, unless a run says otherwise: BFGS relaxes the defect's forms to 0.015 eV/Å or for 150 steps, whichever comes first. A band starts with 5 to 9 images between its ends, and has springs of 1 eV/Å² and the improved tangent. FIRE moves it to 0.3 eV/Å or for 25 steps, and then, with its top image climbing and looser limits for the others, to 0.04 eV/Å or for 80 steps. A band that passes a resting place is split there. A top image that hasn't settled is then moved on its own, by BFGS. A hop is given up if its ends relax to other places, if over 0.12 eV/Å is left on its top image, or if an atom jumps over 2.2 Å between images. In a larger cell BFGS relaxes each form and saddle to 0.01 eV/Å or for 110 steps, with a saddle kept from moving along its band. Any band still running 120 minutes into the search is stopped, and so is any relaxation at 180 minutes.", "Fixed settings of DFT's correction of a hop: it takes up to 10 quasi-Newton steps, which start from the potential's force constants and move no atom over 0.2 Å. They end once the next is predicted to change the energy by under 0.02 eV, or 0.06 after the last that is allowed, and that change is added. A saddle whose first forces reach 0.15 eV/Å (rms) is also tested by a step off it, if any step is left.", "The values leave out spin–orbit coupling.", "The remaining notes are on the crystal's structure and ground state.", "The gap of an oxide of Zn, Cd, In or tetravalent Sn in r²SCAN is often half the real one."], "caution": "Some of these results are doubtful; see the notes after them.", "structure": {"cell": {"a": 6.133, "c": 8.616}, "sites": [["Zn", "4a", 0, 0.2248, 0], ["Zn", "4c", 0.2539, 0.2539, 0.375], ["Sn", "4b", 0.5, 0.2339, 0], ["O", "8d", 0.0103, 0.2553, 0.756], ["O", "8d", 0.2574, 0.4775, 0.9901]], "relaxed_in": "r²SCAN", "starting_structure": "a calculated one from the Alexandria database"}, "values": {"barrier_in_all_three_directions_eV": 0.52, "hops_calculated_in_DFT": [{"between": "form B and form E", "length_Å": 1.43, "saddle_above_the_lowest_form_eV": 0.35}, {"between": "form B and form D", "atoms_move_by_Å": [1.6, 1.43], "saddle_above_the_lowest_form_eV": 0.39}, {"between": "form A and form D", "atoms_move_by_Å": [1.63, 1.37], "saddle_above_the_lowest_form_eV": 0.42}, {"between": "form A and form B", "atoms_move_by_Å": [1.49, 1.46, 0.97], "saddle_above_the_lowest_form_eV": 0.52}, {"between": "form A and form A", "atoms_move_by_Å": [1.49, 1.49, 0.99], "saddle_above_the_lowest_form_eV": 0.52}, {"between": "form B and form C", "atoms_move_by_Å": [1.46, 1.42, 0.92], "saddle_above_the_lowest_form_eV": 0.59}], "energy_above_the_lowest_form_eV": {"the form that turned up along a path": 0.0, "form A": 0.18}, "neighbours_of_the_ion_that_moves_farthest": {"at_the_limiting_saddle": "3 O at 1.83 to 1.97 Å and 1 Zn at 2.54 Å", "nearest_other_atom_there": "O at 2.59 Å", "nearest_O_there_had_they_not_moved": "1.68 to 2.10 Å"}, "size_correction_in_the_barrier_eV": 0.05, "by_the_learned_potential_alone": {"barrier_in_all_three_directions_eV": 0.48, "energies_along_the_limiting_hop_without_size_correction_eV": [0.13, 0.23, 0.38, 0.43, 0.37, 0.22, 0.13], "limiting_hop_bows_by_Å": 0.0}}, "ground_state": {"method": "r²SCAN", "program": "dft", "energy_above_hull_meV_per_atom": 8, "magnetic_order": "none"}, "notes_on_the_results": {"notes": ["As the potential relaxes it, without DFT, the interstitial can rest in several forms. The lowest turned up only along one of the paths, and is a pair of Zn atoms 2.50 Å apart, in place of one on a site of Zn2. Form A, which is 0.13 eV higher, is a pair of Zn atoms 2.52 Å apart, in place of one on a site of Zn2. Form B, which is 0.18 eV higher, is a pair of Zn atoms 2.52 Å apart, in place of one on a site of Zn2. Form C, which is 0.26 eV higher, is a pair of Zn atoms 2.52 Å apart, in place of one on a site of Zn2. Form D, which is 0.30 eV higher, is at (0.01, 0.01, 0.37), with 4 O at 1.91 to 1.96 Å and 3 Zn at 2.42 to 2.47 Å. Form E, which is 0.30 eV higher, is at (0.18, 0.00, 0.25), with 4 O at 1.95 to 2.05 Å and 3 Zn at 2.32 to 2.70 Å. Form F is 0.44 eV higher.", "On the potential's interstitial and saddle, r²SCAN found forces of 0.14 eV/Å (rms). Relaxing them in r²SCAN moved atoms by up to 0.19 Å. That took 1 step for the interstitial and 1 step for the saddle.", "The easiest path, which crosses the crystal along c, takes 0.39 eV, by a calculation that rests partly on structures which only the potential relaxed.", "In the supercell the potential has 0.40 eV for the saddle that limits its own easiest path, and on the same structures, with no atom moved, a second potential, PET-OMat, has 0.37 eV.", "The search follows a limited number of forms and hops, and can miss a lower path. Of 37 candidate hops, 18 were followed to a saddle, and 8 of those proved to be several hops in a row."]}, "run_times": {"this_property": ["The learned potential PET-MAD, relaxations and nudged elastic bands for an interstitial's hops (57 atoms, at least 18 paths, minima and saddles relaxed again with 281 atoms): 34 min on 16 vCPUs (AMD EPYC).", "The learned potential PET-MAD, finite-difference Hessian to precondition DFT's steps, 8 runs (57 atoms): 35 to 58 s each on 4 vCPUs (AMD EPYC), summing to 6.6 min.", "r²SCAN single point, 16 runs (57 atoms, 1 k-point, charged cell): 16 to 26 s each on 4 vCPUs (AMD EPYC), summing to 5.1 min.", "Together these used 9.7 vCPU-hours."]}}